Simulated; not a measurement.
{"formula": "CuInTi4Se8", "space_group": "R3m", "property": "magnetic ordering temperature, exchange couplings and magnons", "method": {"name": "r²SCAN linear response, with a classical Monte Carlo", "program": "The DFT code and UppASD 6.0.2"}, "notes": ["The spins are turned slightly, with all the electrons free to relax, and the energy is mapped on E = −Σ J e·e over pairs of unit vectors, so a positive J favours parallel spins.", "The Curie–Weiss temperature is much rougher than an ordering temperature, and can have the wrong sign where couplings compete.", "A coupling's neighbours are the number of such pairs that an atom of its first site has, on average.", "With the same couplings, quantum spins S would have mean-field and Curie–Weiss temperatures (S + 1)/S times as large as these classical ones.", "An element's sites are numbered as they come in the structure.", "The remaining notes are on the crystal's structure and ground state.", "r²SCAN can choose the wrong magnetic order, or give one to a crystal that really has none."], "caution": "Some of these results are doubtful; see the notes after them.", "values": {"neel_temperature_K": 121, "mean_field_temperature_K": 601, "curie_weiss_temperature_K": 437, "model_keeps_the_order": true, "magnon_bandwidth_meV": 502, "fastest_magnon_speed_km_per_s": 4.4, "mean_spins_with_what_they_induce_μB": {"Ti2": 0.95, "Ti1": 0.94}, "chief_couplings": [{"pair": "Ti2–Ti2", "distance_Å": 3.3, "neighbours": 2, "spins": "parallel", "J_meV": 70.1}, {"pair": "Ti2–Ti2", "distance_Å": 4.28, "neighbours": 2, "spins": "parallel", "J_meV": 3.7}, {"pair": "Ti2–Ti2", "distance_Å": 7.64, "neighbours": 4, "spins": "opposed", "J_meV": -1.4}, {"pair": "Ti2–Ti2", "distance_Å": 7.64, "neighbours": 2, "spins": "opposed", "J_meV": 0.2}, {"pair": "Ti2–Ti1", "distance_Å": 3.58, "neighbours": 1, "spins": "parallel", "J_meV": 5.6}, {"pair": "Ti2–Ti1", "distance_Å": 4.06, "neighbours": 1, "spins": "opposed", "J_meV": 1.8}, {"pair": "Ti2–Ti1", "distance_Å": 6.45, "neighbours": 2, "spins": "opposed", "J_meV": -1.7}]}, "structure": {"cell": {"a": 7.582, "c": 18.771}, "sites": [["Cu", "3a", 0, 0, 0], ["In", "3a", 0, 0, 0.2538], ["Ti", "3a", 0, 0, 0.6247], ["Ti", "9b", 0.1881, 0.8119, 0.4528], ["Se", "3a", 0, 0, 0.3904], ["Se", "3a", 0, 0, 0.8734], ["Se", "9b", 0.1613, 0.8387, 0.7044], ["Se", "9b", 0.1811, 0.8189, 0.1988]], "relaxed_in": "r²SCAN", "starting_structure": "a calculated one from the Open Quantum Materials Database"}, "ground_state": {"method": "r²SCAN", "program": "dft", "energy_above_hull_meV_per_atom": 12, "magnetic_order": "antiferromagnetic"}, "notes_on_the_results": {"notes": ["In this calculation it is an insulator, with a gap of 0.43 eV. That is judged on a k-mesh, between whose points so narrow a gap may close.", "All of one atom's couplings add up to: Ti2 +161, Ti1 +7.12 meV. In such a sum each counts as positive where it favours this order. The model fades them out between 7 and 14 Å, and each sum is of the faded ones, though the chief couplings are given whole. In the model, parallel spins lie 5.0 meV per spin above this order, with the structure held.", "This order isn't quite stable in the model, but cooling it in UppASD finds nothing that is lower by a thousandth of its energy. But the DFT code, with all the couplings that its k-mesh gives and none faded out, warned that the order is unstable. So it is doubtful that the order holds, though the model keeps it.", "The magnons are from linear spin-wave theory without anisotropy. The highest magnons lie above this calculation's gap of about 0.43 eV, though the theory assumes that they lie far below the electrons' own excitations. So their bandwidth may be far too high.", "The response is on a k-mesh of 49 points, with a smearing of 0.05 eV.", "The remaining notes are on the crystal's structure and ground state.", "The crystal's relaxation began in space group F-43m with 14 atoms in the primitive cell, and didn't keep that symmetry.", "Without a U, the gap in r²SCAN of a compound with moments on an open d shell can be several times too narrow."]}, "run_times": {"this_property": ["r²SCAN single point (28 atoms, 36 k-points, spin-polarised, light settings): 12 s on 16 vCPUs (AMD EPYC).", "r²SCAN single point with exchange couplings (28 atoms, 49 k-points, spin-polarised): 39 min on 16 vCPUs (Intel Xeon).", "UppASD, classical Heisenberg Monte Carlo temperature scan with the model's ground state and spin waves (8 spins and 636 couplings per cell, supercells of some thousands of spins): 3.0 min on 2 vCPUs (AMD EPYC).", "Together these used 10 vCPU-hours."]}}